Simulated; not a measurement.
{"formula": "Sc2IrSn", "space_group": "P4/mmm", "property": "plasma frequency and Fermi velocity", "method": {"name": "r²SCAN", "program": "The DFT code and BoltzTraP2 26.3.1", "known_error": "In our tests on 28 metals, its plasma frequencies missed the measured ones by 13% in the median and were mostly too high, most of all in the magnets Fe and FeSn, at 1.7 and 2.6 times the measured."}, "notes": ["BoltzTraP2 interpolated the bands from 243 irreducible k-points. The sums over the Fermi surface are at 300 K, without spin–orbit coupling. The plasma frequency is Drude's, unscreened. All electrons are taken to have one mean free path λ, which isn't calculated. Correlations that make electrons heavier are left out."], "values": {"plasma_frequency_eV": 3.94, "rms_fermi_velocity_1e5_m_per_s": 4.52, "resistivity_times_mean_free_path_1e-16_ohm_m2": 15.8, "lowest_plasma_frequency_eV": 3.58, "highest_plasma_frequency_eV": 4.58, "resistivity_times_mean_free_path_along_best_axis_1e-16_ohm_m2": 12.2, "resistivity_times_mean_free_path_along_worst_axis_1e-16_ohm_m2": 18.5}, "structure": {"cell": {"a": 3.137, "c": 7.997}, "sites": [["Sc", "2g", 0, 0, 0.2103], ["Ir", "1c", 0.5, 0.5, 0], ["Sn", "1d", 0.5, 0.5, 0.5]], "relaxed_in": "r²SCAN", "starting_structure": "a calculated one from the Alexandria database"}, "ground_state": {"method": "r²SCAN", "program": "dft", "energy_above_hull_meV_per_atom": 72, "magnetic_order": "none"}, "notes_on_the_results": {"notes": ["The plasma frequency is 3.58 eV in the ab plane and 4.58 along c, with a root mean square of 3.94. On their own k-mesh, these sums have 0.57 states per eV and atom at the Fermi level.", "The resistivity times λ is 18.5 × 10⁻¹⁶ Ω m² in the ab plane and 12.2 along c, with a harmonic mean of 15.8."]}, "run_times": {"this_property": ["r²SCAN single point with band energies, 3 runs (4 atoms, 588 k-points): from 9 s (bands at 105 k-points) to 12 s (bands at 320 k-points) on 4 vCPUs (AMD EPYC), summing to 30 s.", "BoltzTraP2, band interpolation and Boltzmann transport, 2 runs (4 atoms, 4 bands): 7 s (105 irreducible k-points) and 8 s (243 irreducible k-points) on 4 vCPUs (Intel Xeon).", "Together these used 3.0 vCPU-minutes."]}}